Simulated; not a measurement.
{"material": "P-3m1 Ta₂C(10-10) on P4₁2₁2 Ti₅Si₄(001)", "family": "joints between two conductors", "design": {"substrate": "Ti5Si4", "film": "Ta2C", "fit": 1}, "method": "One abrupt interface between two stoichiometric slabs in vacuum, at 0 K, with the film strained to the substrate. Indices are on the axes of each space group's standard setting. Each crystal was relaxed beforehand in r²SCAN+rVV10 in VASP. The learned potential PET-MAD ranked its faces and endings, and with D3 chose the arrangement, and but for magnetic metals and some other magnets set the film's thinning and inner displacements and each slab's far face, which DFT holds as they are. r²SCAN+rVV10 in our DFT code (PAW, 480 eV, dipole correction) relaxed up to 6 Å on each side of the interface, and the same atoms of each slab alone, for up to three pairs of endings. The values are those of the pair with the highest work of separation less the cost of its two cuts, which is the potential's less what the bare slabs gain in DFT.", "check_against_measurements": {"summary": "The works were compared with published values for 30 pairs. The 6 pairs of solid elements, whose values rest on estimated surface energies, were 0.27 J/m² off (root mean square), but the 24 of a metal on a carbide, nitride or boride, mostly measured as liquid drops and then raised by 28% (the median by which the solid metals' calculated surface energies exceed their liquids' measured surface tensions), were 1.3 J/m² too high on average, and their differences hardly beat predicting none (1.15 against 1.26 J/m²). The work functions of 41 faces, nearly all of elements, were 0.31 eV off, and 0.11 eV too low on average. Works between other compounds, and the distance, are unchecked. About a fifth of the library was added after this comparison: most of its magnets, ordered alloys and semimetals, every crystal of over 24 atoms, and those with Pr, Nd or a noble gas.", "properties": {"work of separation": {"bar": "missed, with an error in a change of 1.18 J/m², against a bar of 0.45 and 1.44 for predicting no change", "least_change_taken_as_resolved": "1.45 J/m²"}, "contact potential": {"bar": "missed, with an error in a change of 0.41 eV, against a bar of 0.30 and 0.82 for predicting no change", "least_change_taken_as_resolved": "0.45 eV"}}}, "warnings": ["Only those faces of Ti₅Si₄ that have small cells were tried, so it may have one of lower energy.", "Nothing tests how far the two crystals would react in time, or whether this interface could be grown. Other faces, endings or oxygen contents can give very different values."], "caution": "Some of these results are doubtful; see the notes after them.", "substrate": {"formula": "Ti5Si4", "space_group": "P4_12_12", "lattice_lengths_A": [6.679, 6.679, 12.144], "face": "(001)", "cells_in_the_ending": 1, "outer_planes_before_relaxing": "Si, Ti at 0.4 Å, Ti at 0.8 Å, Ti at 1.2 Å (the cut goes through a plane of Si₂, and leaves it partly filled, with Si)", "on_the_relaxed_bare_face": "each element's outermost atom lies at a depth of 0.0 Å for Si and 0.7 Å for Ti", "bare_work_function_eV": 4.03}, "film": {"formula": "Ta2C", "space_group": "P-3m1", "lattice_lengths_A": [3.103, 3.103, 4.935], "face": "(10-10)", "cells_in_the_ending": 1, "outer_planes_before_relaxing": "Ta, C at 0.9 Å, Ta at 1.8 Å, Ta at 2.7 Å", "on_the_relaxed_bare_face": "each element's outermost atom lies at a depth of 0.0 Å for Ta and 0.6 Å for C", "note": "The lattice lengths are the unstrained crystal's, and the bare levels the strained film's.", "bare_work_function_eV": 3.8}, "fit": "6 cells of Ta₂C(10-10) on 2 of Ti₅Si₄(001), with [0001] along [110], in 89.2 Å² and 162 atoms; the film is strained by +1.5% and −4.3% in the plane and +1.1% along its normal", "values": {"work_of_separation_J_per_m2": 5.29, "shortest_distance_across_A": 1.87, "contact_potential_eV": -0.23}, "standard_errors": {"work_of_separation_J_per_m2": 0.05, "contact_potential_eV": 0.7}, "definitions": {"work_of_separation_J_per_m2": "The energy to part the interface into two relaxed slabs, with the film still strained.", "shortest_distance_across_A": "The shortest distance between an atom of the substrate and one of the film.", "contact_potential_eV": "The film's work function less the substrate's, on the bare faces that join.", "standard_errors": "Rough allowances for tied endings, a field in a slab, charge in r²SCAN's bands or a semimetal's gap on the k-mesh. They aren't statistical, and leave out the method's own error."}, "search": ["the learned potential PET-MAD, with D3's dispersion, relaxed 108 placings of 9 pairs of endings, and has a work of separation of 5.55 J/m² for this one", "Ti₅Si₄ ends, before relaxing and in one cell of its face, in Si, Ti at 0.4 Å, Ti at 0.8 Å, Ti at 1.2 Å (the cut goes through a plane of Si₂, and leaves it partly filled, with Si)", "Ta₂C ends, before relaxing and in one cell of its face, in Ta, C at 0.9 Å, Ta at 1.8 Å, Ta at 2.7 Å"], "other_endings": ["in the same DFT with Ta₂C ending in C, Ta at 0.9 Å, Ta at 1.8 Å, C at 2.7 Å, which ranks 0.10 J/m² behind: contact potential +1.17 eV and work of separation 5.39 J/m², with a bare work function of 5.20 eV for Ta₂C and C–Si nearest across (its joined cell's furthest atom, of Si, moved 1.72 Å; less sure, for a rearranged joined cell)", "in the same DFT with Ti₅Si₄ ending in Ti, Ti at 0.4 Å, Si₂ at 0.9 Å, Ti₂ at 1.5 Å and Ta₂C ending in C, Ta at 0.9 Å, Ta at 1.8 Å, C at 2.7 Å, which ranks 0.25 J/m² behind: contact potential +1.60 eV and work of separation 5.09 J/m², with a bare work function of 3.60 eV for Ti₅Si₄, a bare work function of 5.20 eV for Ta₂C and C–Si nearest across (its joined cell's furthest atom, of Si, moved 1.67 Å; less sure, for a rearranged joined cell)", "another pair of endings ties with the first, in this ranking or in the potential's alone, so its values could have come first"], "bonding": "shortest distance across 1.87 Å (C–Si, the film's atom first); contacts within 1.17 times their covalent radii and 0.7 Å of both atoms' shortest: C–Si 1.1 per nm² at 1.87 Å, C–Ti 5.6 per nm² at 2.10–2.23 Å, Ta–Si 9.0 per nm² at 2.50–2.95 Å, Ta–Ti 13.5 per nm² at 2.75–3.22 Å", "structure": {"cell_A": [[6.679, 6.679, 0.0], [-6.679, 6.679, 0.0], [0.0, 0.0, 38.4]], "symbols": "Si Ti Ti Si Si Ti Ti Ti Si Si Ti Ti Si Si Ti Ti Ti Si Si Ti Ti Si Si Ti Ti Ti Si Si Ti Ti Si Si Ti Ti Ti Si Si Ti Ti Si Si Ti Ti Ti Si Si Ti Ti Si Si Ti Ti Ti Si Si Ti Ti Si Si Ti Ti Ti Si Si Ti Ti Si Si Ti Ti Ti Si Ta C Ta Ta C Ta Ta C Ta Ta C Ta Ta C Ta Ta C Ta Ta C Ta Ta C Ta Ta C Ta Ta C Ta Ta C Ta Ta C Ta Ta C Ta Ta C Ta Ta C Ta Ta C Ta Ta C Ta Ta C Ta Ta C Ta Ta C Ta Ta C Ta Ta C Ta Ta C Ta Ta C Ta Ta C Ta Ta C Ta Ta C Ta Ta C Ta Ta C Ta Ta C Ta", "substrate_atoms": 72, "positions_from_the_learned_potential_A": [[1.49, 5.89, 6.81], [-0.1, 7.67, 7.12], [3.29, 4.31, 7.2], [1.99, 2.28, 7.71], [4.6, 6.37, 7.79], [-0.01, 11.1, 8.33], [-2.18, 8.9, 8.6], [-4.35, 6.72, 9.16], [0.29, 2.02, 9.39], [4.3, 4.7, 9.54], [2.35, 3.31, 10.12], [-1.0, 6.71, 10.18], [0.93, 5.3, 10.75], [-3.02, 8.03, 10.91], [-1.04, 10.0, 11.28], [1.14, 1.15, 11.68], [3.32, 5.65, 12.06], [1.33, 3.64, 12.44], [-1.37, 7.63, 12.61], [-0.0, 5.69, 13.14], [-3.34, 9.06, 13.17], [-1.98, 11.01, 13.81], [-4.65, 6.95, 13.93], [0.09, 2.3, 14.28], [2.18, 4.54, 14.69], [4.3, 6.66, 15.05], [-0.34, 11.71, 15.5], [-4.04, 8.62, 15.53], [-2.36, 10.36, 16.36], [0.82, 6.91, 16.33], [-1.4, 8.06, 16.63], [2.74, 5.48, 17.0], [0.99, 3.2, 16.84], [-0.42, 11.88, 18.15], [-3.5, 8.23, 18.14], [0.23, 9.74, 16.62], [-5.19, 5.89, 6.81], [-0.1, 0.99, 7.12], [-3.39, 4.31, 7.2], [1.99, 8.96, 7.71], [-2.08, 6.37, 7.79], [-0.01, 4.42, 8.33], [-2.18, 2.22, 8.6], [2.33, 6.72, 9.16], [0.29, 8.7, 9.39], [-2.38, 4.7, 9.54], [2.35, 9.99, 10.12], [5.67, 6.71, 10.18], [0.93, 11.98, 10.75], [3.66, 8.03, 10.91], [-1.04, 3.32, 11.28], [1.14, 7.83, 11.68], [-3.36, 5.65, 12.06], [1.33, 10.32, 12.44], [5.3, 7.63, 12.61], [0.03, 12.37, 13.13], [3.29, 9.01, 13.26], [-1.95, 4.23, 13.75], [1.95, 7.0, 13.96], [-0.03, 9.03, 14.2], [2.2, 11.12, 14.83], [-2.32, 6.51, 14.98], [-0.34, 4.8, 15.48], [2.44, 8.65, 15.68], [-2.12, 3.12, 16.16], [-5.24, 6.61, 16.47], [-0.69, 1.13, 16.64], [-3.27, 5.13, 17.05], [2.11, 9.65, 18.17], [-1.12, 5.98, 18.1], [3.97, 7.44, 18.14], [0.52, 3.94, 19.0], [3.01, 8.4, 31.59], [2.72, 10.34, 30.95], [1.35, 6.74, 30.03], [1.9, 9.52, 29.0], [3.89, 9.28, 28.17], [2.5, 5.68, 27.27], [3.04, 8.43, 26.34], [2.77, 10.4, 25.43], [1.39, 6.8, 24.53], [1.91, 9.55, 23.61], [3.87, 9.29, 22.7], [2.54, 5.68, 21.88], [3.0, 8.47, 20.85], [2.73, 10.45, 20.01], [1.47, 6.69, 19.16], [-0.33, 5.06, 31.59], [-0.62, 7.0, 30.95], [-1.99, 3.41, 30.03], [-1.44, 6.18, 29.0], [0.55, 5.94, 28.17], [-0.83, 2.34, 27.27], [-0.3, 5.09, 26.34], [-0.57, 7.06, 25.43], [-1.95, 3.46, 24.53], [-1.43, 6.21, 23.64], [0.56, 5.96, 22.76], [-0.85, 2.36, 21.8], [-0.33, 5.14, 21.02], [-0.51, 7.03, 19.95], [-2.02, 3.52, 19.12], [5.23, 6.17, 31.59], [4.95, 8.12, 30.95], [3.58, 4.52, 30.03], [4.13, 7.3, 29.0], [6.11, 7.06, 28.17], [-1.95, 10.13, 27.27], [5.26, 6.2, 26.34], [4.99, 8.17, 25.43], [3.61, 4.58, 24.53], [4.14, 7.33, 23.61], [6.08, 7.07, 22.7], [-1.92, 10.1, 21.8], [5.21, 6.25, 20.84], [4.96, 8.22, 19.93], [3.64, 4.49, 19.17], [1.89, 2.83, 31.59], [1.61, 4.78, 30.95], [0.24, 1.18, 30.03], [0.79, 3.96, 29.0], [2.77, 3.72, 28.17], [-5.29, 6.79, 27.27], [1.92, 2.86, 26.34], [1.66, 4.84, 25.43], [0.27, 1.24, 24.53], [0.81, 3.96, 23.64], [2.78, 3.69, 22.72], [-5.32, 6.81, 21.83], [1.98, 2.8, 20.92], [1.72, 4.8, 20.15], [0.24, 1.28, 19.07], [0.78, 10.62, 31.59], [0.5, 12.57, 30.95], [-0.88, 8.97, 30.03], [-0.33, 11.75, 29.0], [1.66, 11.51, 28.17], [0.28, 7.91, 27.27], [0.81, 10.66, 26.34], [0.54, 12.63, 25.43], [-0.84, 9.03, 24.53], [-0.33, 11.78, 23.6], [1.62, 11.51, 22.7], [0.3, 7.92, 21.81], [0.76, 10.69, 20.84], [0.46, 12.66, 19.96], [-0.77, 8.96, 18.99], [-2.56, 7.29, 31.59], [-2.84, 9.23, 30.95], [-4.22, 5.63, 30.03], [-3.67, 8.41, 29.0], [-1.68, 8.17, 28.17], [-3.06, 4.57, 27.27], [-2.53, 7.32, 26.34], [-2.8, 9.29, 25.43], [-4.18, 5.69, 24.53], [-3.64, 8.41, 23.62], [-1.67, 8.16, 22.7], [-3.08, 4.59, 21.84], [-2.47, 7.29, 20.86], [-2.75, 9.2, 19.92], [-4.24, 5.78, 19.26]], "relaxed_positions_A": [[1.49, 5.89, 6.81], [-0.1, 7.67, 7.12], [3.29, 4.31, 7.2], [1.99, 2.28, 7.71], [4.6, 6.37, 7.79], [-0.01, 11.1, 8.33], [-2.18, 8.9, 8.6], [-4.35, 6.72, 9.16], [0.29, 2.02, 9.39], [4.3, 4.7, 9.54], [2.35, 3.31, 10.12], [-1.0, 6.71, 10.18], [0.93, 5.3, 10.75], [-3.02, 8.03, 10.91], [-1.04, 10.0, 11.28], [1.14, 1.15, 11.68], [3.32, 5.65, 12.06], [1.33, 3.64, 12.44], [-1.37, 7.63, 12.61], [0.01, 5.69, 13.15], [-3.36, 9.04, 13.17], [-1.98, 10.99, 13.79], [-4.67, 6.94, 13.92], [0.08, 2.3, 14.3], [2.19, 4.52, 14.7], [4.33, 6.67, 15.04], [-0.36, 11.61, 15.47], [-4.09, 8.59, 15.52], [-2.36, 10.24, 16.33], [0.87, 6.86, 16.35], [-1.36, 7.99, 16.64], [2.88, 5.49, 17.01], [1.03, 3.2, 16.88], [-0.63, 11.98, 18.1], [-3.51, 8.13, 18.11], [0.21, 9.72, 16.67], [-5.19, 5.89, 6.81], [-0.1, 0.99, 7.12], [-3.39, 4.31, 7.2], [1.99, 8.96, 7.71], [-2.08, 6.37, 7.79], [-0.01, 4.42, 8.33], [-2.18, 2.22, 8.6], [2.33, 6.72, 9.16], [0.29, 8.7, 9.39], [-2.38, 4.7, 9.54], [2.35, 9.99, 10.12], [5.67, 6.71, 10.18], [0.93, 11.98, 10.75], [3.66, 8.03, 10.91], [-1.04, 3.32, 11.28], [1.14, 7.83, 11.68], [-3.36, 5.65, 12.06], [1.33, 10.32, 12.44], [5.3, 7.63, 12.61], [0.02, 12.35, 13.14], [3.3, 9.0, 13.28], [-1.94, 4.23, 13.77], [1.95, 7.01, 13.98], [-0.03, 9.03, 14.23], [2.2, 11.13, 14.83], [-2.33, 6.53, 14.97], [-0.33, 4.79, 15.5], [2.44, 8.66, 15.71], [-2.15, 3.19, 16.23], [-5.35, 6.6, 16.44], [-0.75, 1.17, 16.65], [-3.34, 5.22, 17.09], [2.05, 9.67, 18.22], [-1.14, 5.96, 18.12], [3.89, 7.54, 18.15], [0.46, 3.98, 18.99], [2.9, 8.37, 31.64], [2.62, 10.32, 31.0], [1.24, 6.72, 30.08], [1.79, 9.5, 29.05], [3.78, 9.26, 28.22], [2.4, 5.65, 27.32], [2.93, 8.4, 26.39], [2.66, 10.37, 25.48], [1.28, 6.78, 24.58], [1.8, 9.55, 23.65], [3.77, 9.29, 22.75], [2.44, 5.65, 21.93], [2.91, 8.48, 20.9], [2.63, 10.47, 20.07], [1.44, 6.68, 19.2], [-0.44, 5.03, 31.64], [-0.72, 6.98, 31.0], [-2.1, 3.38, 30.08], [-1.55, 6.16, 29.05], [0.44, 5.92, 28.22], [-0.94, 2.31, 27.32], [-0.41, 5.06, 26.39], [-0.68, 7.04, 25.48], [-2.06, 3.44, 24.58], [-1.52, 6.19, 23.67], [0.47, 5.94, 22.8], [-0.95, 2.36, 21.86], [-0.4, 5.12, 21.04], [-0.56, 7.02, 19.99], [-2.1, 3.58, 19.21], [5.13, 6.15, 31.64], [4.84, 8.09, 31.0], [3.47, 4.49, 30.08], [4.02, 7.27, 29.05], [6.01, 7.03, 28.22], [-2.05, 10.11, 27.32], [5.16, 6.18, 26.39], [4.89, 8.15, 25.48], [3.51, 4.55, 24.58], [4.03, 7.33, 23.65], [5.97, 7.06, 22.74], [-2.02, 10.08, 21.84], [5.1, 6.27, 20.86], [4.87, 8.25, 19.98], [3.59, 4.43, 19.21], [1.79, 2.81, 31.64], [1.5, 4.75, 31.0], [0.13, 1.15, 30.08], [0.68, 3.93, 29.05], [2.67, 3.69, 28.22], [-5.39, 6.77, 27.32], [1.82, 2.84, 26.39], [1.55, 4.81, 25.48], [0.17, 1.21, 24.58], [0.72, 3.94, 23.67], [2.69, 3.67, 22.76], [-5.44, 6.8, 21.87], [1.91, 2.77, 20.93], [1.66, 4.79, 20.18], [0.14, 1.3, 19.09], [0.67, 10.6, 31.64], [0.39, 12.54, 31.0], [-0.98, 8.94, 30.08], [-0.43, 11.72, 29.05], [1.55, 11.48, 28.22], [0.17, 7.88, 27.32], [0.7, 10.63, 26.39], [0.44, 12.6, 25.48], [-0.95, 9.0, 24.58], [-0.44, 11.77, 23.64], [1.51, 11.51, 22.75], [0.22, 7.9, 21.86], [0.65, 10.71, 20.86], [0.33, 12.68, 19.99], [-0.83, 8.94, 19.02], [-2.67, 7.26, 31.64], [-2.95, 9.2, 31.0], [-4.32, 5.61, 30.08], [-3.77, 8.38, 29.05], [-1.79, 8.14, 28.22], [-3.17, 4.54, 27.32], [-2.64, 7.29, 26.39], [-2.9, 9.26, 25.48], [-4.28, 5.66, 24.58], [-3.73, 8.39, 23.65], [-1.76, 8.14, 22.74], [-3.19, 4.58, 21.9], [-2.53, 7.26, 20.88], [-2.82, 9.15, 19.95], [-4.36, 5.8, 19.3]], "largest_force_eV_per_A": 0.053}, "notes_on_the_results": {"warnings": ["The joined cell has rearranged, moving an atom of Si in Ti₅Si₄ by 2.4 Å, and another search could end elsewhere.", "The crystals have begun to react or mix, and the values include that. These atoms have lost at least half of their shortest bonds to their own crystal, and are bonded to the other: 1 Si of Ti₅Si₄ (from Ti to C)."]}, "run_times": ["structure search with the learned potential PET-MAD and D3 (162 atoms): 433 s on 16 vCPUs (Intel Xeon).", "r²SCAN+rVV10 relaxation of a slab in our DFT code, 7 runs (72 to 162 atoms): 49 to 385 s each on 16 vCPUs (AMD EPYC, Intel Xeon).", "r²SCAN+rVV10 single point of a slab in our DFT code, 7 runs (72 to 162 atoms): 47 to 486 s each on 16 vCPUs (AMD EPYC, Intel Xeon)."]}